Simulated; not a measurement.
{"film": "amorphous InGaZnO₄ of low density (4.75 g/cm³)", "defect": "one added F", "series": "Added F atoms in amorphous InGaZnO₄ of low density (4.75 g/cm³), from site to site", "method": "Plane-wave PAW DFT in our DFT code, at the one k-point (¼, ¼, ¼) and at the film's own fixed lattice. r²SCAN found the structures, with the middle of a smooth cutoff at 330 eV in the searches and then at 540 eV. HSE06, DD-PBE0 and HISS are single points at those structures, at 510 eV. DD-PBE0 has 1/ε∞ = 0.337 of exact exchange, by the film's calculated ε∞, and HISS is a double range-separated hybrid. An even number of electrons was relaxed without spin, and then tested for a lower magnetic state in r²SCAN, but not in the hybrids. \"HSE06, relaxed\" is no single point, but has each structure converged again in HSE06. At each charge DFT relaxed starting structures about the site. Where a first round of those gave a form of the wanted sort, with an even number of electrons, a learned potential proposed more. The lowest form of that sort was taken, which needn't be the lowest in the cell. Where hops were searched, it then settled, step by step, into any lower minimum that it reaches with its charge kept, either over less than 0.2 eV or, if that minimum is no hop away, by a way no higher than its lowest hop. The film wasn't annealed about it. Only the ion F⁻ was searched, between the film's atoms or in the place of an O that it pushes out. The first starts lay within about 3.5 Å of the chosen O, and were followed wherever they relaxed to. A formation energy has the Fermi level at the same method's conduction edge, counts F from ½F₂ at rest, and has Kumagai and Oba's correction for a charge's images. The edges are from a 2×2×2 mesh through Γ. Electrons that spread over more than a quarter of the atoms are the band's, and give no value. Atoms' charges and spins, lengths and harmonic wavenumbers are r²SCAN's, the last with all but the defect's own atoms held. A free energy adds the ideal gases, those atoms' modes and an O₂'s spin states, less the chosen O's three modes for each O of the film that those atoms include or replace, and no other change in the film's vibrations or edges. To see whether the glass itself had relaxed, each of r²SCAN's forms was undone and relaxed, which can miss a gain. A form one hop away wasn't, and may include one. It's the end of a hop that was recorded, and others may end lower. In, Ga and Zn count as bonded to O, F or N within 2.65, 2.35 and 2.5 Å, and to Cl within 0.35 more. Two anions are bonded within 2.1 Å, or 2.3 with Cl. A metal's count of O leaves out an added O₂. Its bond to O is broken or made if it passes that length by 0.15 Å on both sides. Coordinates are in Å from the middle of the defect's anions, or from the O that has most of a lone hole, as are a form's distances to the chosen site and to other forms. The film's change leaves out any atom that is added or taken out, with its bonds.", "film's_making": "The film is modelled by 8 cubic, periodic and stoichiometric cells of 168 atoms, with no surface and no hydrogen of their own. A learned potential cooled each from a melt, at 10 K/ps from 1,900 to 700 K, in a swollen box that it then released, which left it less dense, with wider voids. r²SCAN relaxed the cells to zero pressure, though a cube keeps a shear stress of about 1 GPa, and aged them: it put a vacancy (neutral, and +2) or a proton at each O, or a hydride beside each metal atom, relaxed, undid that and relaxed again, and kept any form that was over 0.04 eV lower with no O–O or metal–metal bond. A wider search can still find lower ones. A sputtered or ALD film isn't made so, and its structure may differ.", "known_errors": "At 30 sites of ten such defects in three compositions, r²SCAN's search was repeated with up to twice the starts and other random shakes. Of their 55 forms, 51 kept their energy within 0.05 eV. The other four differed by 0.3 to 0.5 eV (20 to 35% of r²SCAN's mean gap), two each way, so a search can miss a lower form. In cells four times as large, relaxed again in r²SCAN at the lower cutoff and with no new search, 55 formation energies moved by 0.13 eV, and 39 levels by 0.12 (root mean squares; both about 9% of that gap). Those of charged added O, of two holes and of two trapped electrons moved by up to 0.5. At the same structures, 16 r²SCAN levels differed in VASP by 0.04 eV, and 47 formation energies by 0.08 (root mean squares; 3 and 6% of that gap).", "lab_check": "No energy or level of this defect in an amorphous film was compared with a measurement, so those and their trends with composition are unchecked. In crystals, the enthalpies of making ZnF₂ and GaF₃ from their metals' oxides and F₂, with O₂ given off, were compared with measured ones, at 298 K and with r²SCAN's harmonic modes. HSE06's were 2.5% off (0.05 eV for each F; a root mean square), within our bar of 0.2 eV, r²SCAN's and DD-PBE0's 3%, and HISS's 6%. HSE06's gap of amorphous InGaZnO₄ is 21% under measured ones, and DD-PBE0's and HISS's are 8 to 9% over.", "cell": {"atoms": "In24 Ga24 Zn24 O96", "side_Å": 13.71, "film's_density_g/cm³": 4.75}, "site": "cell 4, site 166, an O that was chosen at random, apart from its cell's others", "cell's_gap_eV": {"r²SCAN": 1.08, "HSE06": 2.24, "DD-PBE0": 3.78, "HISS": 3.04, "HSE06, relaxed": 2.31}, "calculated_static_permittivity_in_the_correction": 8.0, "charges": [{"charge": "−1", "starting_structures": "45", "it_is": "a fluoride ion", "its_anions": [{"atom": "F", "its_metals_(and_how_many_O_each_has)": "In at 2.10 Å (4 O), In at 2.23 Å (4 O)", "Bader_charge_e": -0.78}], "from_the_chosen_site_Å": 4.77, "film's_change": {"furthest_move": "O by 1.21 Å", "move_over_0.5_Å": "1 O and 3 In", "bonds_broken": "3 In–O", "bonds_made": "1 In–O and 1 Zn–O"}, "atoms_within_3.5_Å_xyz": "F 0.00 0.00 0.00; In 1.27 -0.29 1.64; In -1.86 -0.94 0.79; O -0.69 -0.90 2.44; O -1.08 -2.70 -0.24; O -0.72 -0.86 -2.70; O 2.89 0.76 0.92; Ga -0.29 -2.48 -1.92; O -3.11 -0.19 -0.55; O 2.49 -0.27 -2.19; O 1.91 -2.32 1.59; In 0.93 0.46 -3.27", "its_own_atoms'_wavenumbers_cm⁻¹": [390, 293, 130], "formation_energy_eV": {"r²SCAN": -3.72, "HSE06": -3.87, "DD-PBE0": -4.58, "HISS": -4.44, "HSE06, relaxed": -3.92}, "of_which_the_images'_correction_in_r²SCAN_eV": 0.13, "to_add_for_a_free_energy_eV": {"against": "1 bar of F₂", "100 °C": 0.31}}], "notes": ["At charge −1, this is the form into which it settled while its hops were searched, 0.11 eV under the first search's lowest in r²SCAN.", "At charge −1, the film doesn't go back once the defect is undone, but in r²SCAN stays 0.17 eV over where it began."], "note_on_the_runs": "A run of rough relaxations has up to four, with the time of all and the steps of the longest.", "run_times": ["rough r²SCAN relaxations of a search, in our DFT code, 14 runs (168 to 169 atoms): 97 to 2,381 s each on 4 vCPUs (AMD EPYC, Intel Xeon).", "relaxations with a learned potential, and not DFT (169 atoms): 6 s on one shared H100.", "r²SCAN relaxation and single point, in our DFT code, 3 runs (168 to 169 atoms): 244 to 573 s each on 8 vCPUs (AMD EPYC, Intel Xeon).", "single points in HSE06, DD-PBE0, HISS, with the search for lower states, in our DFT code, 3 runs (168 to 169 atoms): 44 to 58 s each on one H100.", "HSE06 relaxation and single point, in our DFT code, 3 runs (168 to 169 atoms): 27 to 34 s each on one H100.", "r²SCAN force constants by finite differences, in our DFT code, 3 runs (168 to 169 atoms): 276 to 607 s each on 8 vCPUs (AMD EPYC, Intel Xeon).", "the molecule F₂ in each method, with its modes, in our DFT code (2 atoms): 210 s on 8 vCPUs (Intel Xeon).", "rough r²SCAN relaxations of a search, in our DFT code (168 atoms): 8 s on one H200.", "r²SCAN relaxation and single point, in our DFT code (168 atoms): 14 s on one H200.", "single points in r²SCAN, HSE06, DD-PBE0, HISS, with the search for lower states, in our DFT code (168 atoms): 135 s on one H200.", "single points in HSE06, with the search for lower states, in our DFT code (168 atoms): 42 s on one H200."]}